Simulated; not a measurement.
{"film": "hydrogenated amorphous silicon carbonitride (SiCN:H) with 39% H", "gas": "HBr", "bond": "Si–C", "reaction": "Si–C + HBr → Si–Br + H–C", "method": "Plane-wave PAW DFT in VASP 6.6.1, at Γ, in fixed periodic cells with one molecule and no spin. The learned potential PET-MAD, with D3(BJ), proposed paths from each bond's roomiest sides, chose the bonds that DFT repeats, and chose the optimiser's steps. r²SCAN+rVV10 converged every minimum and saddle on its own forces at 400 eV, and relaxed down both sides of each saddle. Vibrations, and the energies that an outcome or a doubt quotes, are also at those settings. The other energies are single points at those structures, at 600 eV and with harder PAW datasets for most non-metals, in r²SCAN+rVV10, r²SCAN, rev-vdW-DF2 and PBE0-D3(BJ), of which the last three may prefer other structures. The top and the products were also tried as a triplet and with opposed spins, in r²SCAN+rVV10.", "cells": "The film is modelled by 5 periodic cells, with no surface, which were chosen from 12 for a low energy and a wide gap. Each was built from chosen groups, with no dangling bond, by Wooten, Winer and Weaire's bond switching on our own rough springs, at a chosen 1.9 g/cm³, so its chemistry is assumed, and a deposited film has more defects. The learned potential PET-MAD-S 1.6 then relaxed each, with or without a brief anneal, and kept whichever of 50 or more local disturbances lowered it, and r²SCAN+rVV10 relaxed it to zero stress. This record uses 3 of them, with their atoms relaxed again in VASP.", "atoms_in_a_cell": {"Si": 36, "N": 22, "C": 28, "H": 54}, "check_against_measurements": "These reactions missed our check against the literature, which is thin, and covers only H₂O and H₂ at Si–O, Ge–O, Si–Si and Si–N. With zero-point energies, r²SCAN+rVV10's lowest energies of reaction were 0.5 to 1.6 eV under four measured enthalpies, in silica, a sodium silicate and amorphous silicon, with one sign right. That mean error of 1.1 eV, or 530% of their size, misses both our first mark of 35% and the looser 0.3 eV that replaced it. Looking afterwards, we found each measured value between our lowest and typical ones, so these quickly made cells' most strained bonds are probably weaker than those that such measurements see. Only two of three measured orders were right, as H₂ came out harder to free from silicon than from its nitride. Two barriers met their mark of 25% on average, which says little: H₂'s release from silicon was 36% too high, and SiO₂'s typical barrier for H₂O matched a value that a model only extrapolates from the growth of cracks.", "known_errors": "In 14 such reactions of small molecules, all four functionals put the top too low against CCSD(T), by 0.16 to 0.23 eV on average (12 to 18%). So their agreement doesn't bound the error, and a rate may be 10³ to 10⁴ times too high at 25 °C, though tunnelling would raise the true one. Their energies of reaction were 0.03 to 0.05 eV off (4 to 8%). At 26 bonds in films, none of them a sulphide or selenide, our second DFT code agreed in r²SCAN+rVV10 to about 0.01 eV (1 to 2%). So did a 2×2×2 mesh, but for In₂O₃ and silicon's Si–Si, where it was 0.05 to 0.08 eV higher (3 to 13%). The search can miss the molecule's lowest pose near a bond, which leaves a barrier too low. The rest is by the learned potential. In a cell twice as wide, tops moved by 0.05 eV on average (3%) and products by 0.08 eV (13%), mostly down. The choice of random bonds leaves a typical value unsure by about 0.2 eV (11% of a top, and 27% of an energy of reaction), and a lowest value depends on these cells' few most strained bonds. In eight cases of silicon's compounds with no metal, a search with twice the effort moved no lowest or median top or energy of reaction by over 0.07 eV (7% of their mean size).", "definitions": "The molecule H–Y splits across one of the film's bonds M–X, to give M–Y and X–H. Here M is Si, X is C, and Y is the molecule's Br. Energies over the free gas include the strain of making room in a cell of fixed volume, which a surface would spare, and which can outweigh the bonds' own energies in a dense film or for a large molecule. The molecule reacts alone, inside the film. A second molecule, a surface, a charge or a radical can lower the barrier greatly. Other reactions, as where H goes to an atom that isn't bonded to M, weren't searched, and may be easier or end lower. These products too may lie lower once they have moved further apart. The top is the path's highest saddle, and the barrier counts from the lowest minimum found before it, which is usually the intact molecule near the bond or bound to M. Its way through the film to that minimum isn't included, and may be the slower step. The potential also proposed other forms of the molecule and of the products near the path's two ends, and the ways between those and the path weren't followed. The energy of reaction is that of the products' lowest form found. Where the film relaxed lower once the gas was taken away, energies count from that. Rates are for one bond, by harmonic transition-state theory, with no tunnelling or back reaction. Only the molecule, M, X and X's own H vibrate, none more softly than 60 cm⁻¹. A prefactor goes with the barrier as given, and so holds the zero-point term. The rate at 1 bar is the rate once there times the chance that a molecule is there, in equilibrium with an ideal gas, and free energies have each gas at 1 bar. The film needn't last at these temperatures.", "search": "The cells have 216 such bonds. The potential searched 24 at random, and 24 more whose tops or products were their cell's lowest in a quicker look at the rest. At the random ones it found no path at 8, products that didn't last at 7, a saddle at 6 and other bonds reacting too or instead at 3. Those counts aren't DFT's.", "summary_eV": {"the lowest top over the free gas": {"r²SCAN+rVV10": -0.2, "r²SCAN": 0.09, "rev-vdW-DF2": -0.19, "PBE0-D3(BJ)": -0.22, "note": "Of the 6 bonds studied, the molecule splits at another bond first at 2."}, "the barrier at the bond with the lowest top": {"r²SCAN+rVV10": 0.32, "r²SCAN": 0.34, "rev-vdW-DF2": 0.34, "PBE0-D3(BJ)": 0.33, "note": "Of the 6 bonds studied, the molecule splits at another bond first at 2."}, "the lowest energy of reaction": {"r²SCAN+rVV10": -2.04, "r²SCAN": -1.78, "rev-vdW-DF2": -1.9, "PBE0-D3(BJ)": -2.08}, "a typical top over the free gas": {"note": "Of the 3 typical bonds studied, the molecule splits at another bond first at 2."}, "a typical barrier": {"note": "Of the 3 typical bonds studied, the molecule splits at another bond first at 2."}, "a typical energy of reaction": {"r²SCAN+rVV10": 0.47, "r²SCAN": 0.8, "rev-vdW-DF2": 0.47, "PBE0-D3(BJ)": 0.33, "note": "It's over 3 bonds. The potential found a path of this reaction's own at only 6 of 24 random bonds."}}, "methods_agree_on": {"the sign of the lowest energy of reaction": true, "the sign of a typical energy of reaction": true, "the order of the bonds' tops": true, "the order of their energies of reaction": true}, "bonds": [{"cell": 1, "atoms_M_and_X": [4, 59], "chosen_for": "low products", "outcome": "The path has 2 saddles. The barrier counts from another minimum of the molecule's, which lies 0.04 eV under the path's start.", "over_the_free_gas_and_the_bare_film_eV": {"before the top": {"r²SCAN+rVV10": -0.44, "r²SCAN": -0.18, "rev-vdW-DF2": -0.44, "PBE0-D3(BJ)": -0.48}, "top": {"r²SCAN+rVV10": 0.92, "r²SCAN": 1.23, "rev-vdW-DF2": 0.91, "PBE0-D3(BJ)": 0.83}, "products": {"r²SCAN+rVV10": -1.58, "r²SCAN": -1.29, "rev-vdW-DF2": -1.43, "PBE0-D3(BJ)": -1.58}}, "barrier_eV": {"r²SCAN+rVV10": 1.36, "r²SCAN": 1.41, "rev-vdW-DF2": 1.35, "PBE0-D3(BJ)": 1.3}, "r²SCAN+rVV10": {"zero-point_energies_to_add_eV": {"before the top": 0.03, "top": -0.04, "products": 0.15}, "top's_imaginary_wavenumber_with_the_rest_of_the_film_held_per_cm": 938, "each_step's_start,_saddle_and_end_over_the_path's_start,_at_the_search's_settings,_eV": [[0.0, 1.33, 0.77], [0.77, 0.87, -1.17]], "bare_film": {"M's_neighbours_Å": "H 1.50, N 1.76, C 1.87, C 1.87", "X's_neighbours_Å": "Si 1.84, Si 1.86, Si 1.87, Si 1.88", "angles_at_X_from_M_degrees": [104, 108, 129], "distances_Å": {"M–X": 1.87}, "Bader_charges": {"M": 2.83, "X": -2.82}, "gap_at_Γ_eV": {"r²SCAN+rVV10": 3.94, "PBE0-D3(BJ)": 5.49}}, "before the top": {"distances_Å": {"M–X": 1.86, "M–Y": 6.9, "Y–H": 1.43, "X–H": 7.23}, "Bader_charges": {"M": 2.83, "X": -2.82, "Y": -0.17, "H": 0.16}, "Y's_neighbours_Å": "H 1.43", "gap_at_Γ_eV": {"r²SCAN+rVV10": 3.89, "PBE0-D3(BJ)": 5.49}}, "top": {"distances_Å": {"M–X": 1.99, "M–Y": 3.33, "Y–H": 1.74, "X–H": 1.55}, "Bader_charges": {"M": 2.8, "X": -2.57, "Y": -0.48, "H": 0.24}, "gap_at_Γ_eV": {"r²SCAN+rVV10": 3.97, "PBE0-D3(BJ)": 5.54}}, "products": {"distances_Å": {"M–X": 3.53, "M–Y": 2.28, "Y–H": 2.71, "X–H": 1.09}, "Bader_charges": {"M": 2.79, "X": -2.13, "Y": -0.7, "H": 0.0}, "Y's_neighbours_Å": "Si 2.28", "gap_at_Γ_eV": {"r²SCAN+rVV10": 3.99, "PBE0-D3(BJ)": 5.56}}, "atoms_about_M_at_the_top_Å": "Si(M) 0.00 0.00 0.00; H 0.97 -1.08 -0.20; N -0.94 -0.43 1.37; C -0.87 0.19 -1.63; C(X) 0.71 1.79 0.50; H(H) 1.93 0.86 0.29; H -0.12 0.84 -2.10; H -0.87 -0.78 -2.16; Si -2.16 0.81 1.54; Si 0.48 1.93 2.35; Si -0.82 2.98 -0.03; H 2.12 0.11 2.42; C 1.26 0.41 3.02; Br(Y) 3.32 -0.16 0.10; H 2.47 -0.20 -2.64; Si 2.17 3.03 0.13; H 3.08 1.66 -1.40; N 2.63 2.57 -1.43; N -0.43 3.62 -1.56; H 3.80 1.95 1.61; C 3.53 3.00 1.42; H 4.10 -0.81 -2.58; H 5.27 -0.03 1.74", "rates": {"25 °C": {"log10_prefactor_per_s": 12.8, "log10_rate_once_there_per_s": -10.1, "log10_rate_at_1_bar_per_s": -10.3, "its_range_over_the_methods": [-15.1, -9.2], "free_energy_of_reaction_eV": -0.98}, "400 °C": {"log10_prefactor_per_s": 12.1, "log10_rate_once_there_per_s": 2.0, "log10_rate_at_1_bar_per_s": -1.4, "its_range_over_the_methods": [-3.7, -0.7], "free_energy_of_reaction_eV": -0.38}, "900 °C": {"log10_prefactor_per_s": 11.9, "log10_rate_once_there_per_s": 6.1, "log10_rate_at_1_bar_per_s": 1.7, "its_range_over_the_methods": [0.4, 2.1], "free_energy_of_reaction_eV": 0.39}}}}, {"cell": 1, "atoms_M_and_X": [16, 74], "chosen_for": "a low top", "outcome": "The path has 2 saddles. The barrier counts from another minimum of the molecule's, which lies 0.02 eV under the path's start.", "over_the_free_gas_and_the_bare_film_eV": {"before the top": {"r²SCAN+rVV10": -0.52, "r²SCAN": -0.25, "rev-vdW-DF2": -0.54, "PBE0-D3(BJ)": -0.55}, "top": {"r²SCAN+rVV10": -0.2, "r²SCAN": 0.09, "rev-vdW-DF2": -0.19, "PBE0-D3(BJ)": -0.22}, "products": {"r²SCAN+rVV10": -0.99, "r²SCAN": -0.69, "rev-vdW-DF2": -0.81, "PBE0-D3(BJ)": -1.15}}, "barrier_eV": {"r²SCAN+rVV10": 0.32, "r²SCAN": 0.34, "rev-vdW-DF2": 0.34, "PBE0-D3(BJ)": 0.33}, "r²SCAN+rVV10": {"zero-point_energies_to_add_eV": {"before the top": 0.04, "top": -0.04, "products": 0.18}, "top's_imaginary_wavenumber_with_the_rest_of_the_film_held_per_cm": 637, "each_step's_start,_saddle_and_end_over_the_path's_start,_at_the_search's_settings,_eV": [[0.0, 0.3, 0.01], [0.01, 0.23, -0.47]], "bare_film": {"M's_neighbours_Å": "N 1.77, N 1.80, C 1.89, C 1.92", "X's_neighbours_Å": "H 1.10, Si 1.88, Si 1.89, Si 1.92", "angles_at_X_from_M_degrees": [93, 102, 146], "distances_Å": {"M–X": 1.92}, "Bader_charges": {"M": 2.87, "X": -2.11}, "gap_at_Γ_eV": {"r²SCAN+rVV10": 3.94, "PBE0-D3(BJ)": 5.49}}, "before the top": {"distances_Å": {"M–X": 1.92, "M–Y": 5.46, "Y–H": 1.47, "X–H": 5.92}, "Bader_charges": {"M": 2.87, "X": -2.1, "Y": -0.27, "H": 0.21}, "Y's_neighbours_Å": "H 1.47", "gap_at_Γ_eV": {"r²SCAN+rVV10": 3.95, "PBE0-D3(BJ)": 5.54}}, "top": {"distances_Å": {"M–X": 1.98, "M–Y": 3.56, "Y–H": 1.66, "X–H": 1.56}, "Bader_charges": {"M": 2.88, "X": -2.01, "Y": -0.48, "H": 0.27}, "gap_at_Γ_eV": {"r²SCAN+rVV10": 4.08, "PBE0-D3(BJ)": 5.65}}, "products": {"distances_Å": {"M–X": 3.12, "M–Y": 2.29, "Y–H": 2.57, "X–H": 1.08}, "Bader_charges": {"M": 2.84, "X": -1.39, "Y": -0.69, "H": -0.02}, "Y's_neighbours_Å": "Si 2.29", "gap_at_Γ_eV": {"r²SCAN+rVV10": 3.67, "PBE0-D3(BJ)": 5.2}}, "atoms_about_M_at_the_top_Å": "Si(M) 0.00 0.00 0.00; N -0.71 -1.25 1.00; N 1.10 0.83 1.12; C -1.63 0.73 -0.62; C(X) 0.94 -0.14 -1.74; H -0.01 0.20 -2.20; H -2.16 -0.20 -0.82; H(H) 1.26 -1.58 -1.22; H -0.15 -2.08 1.19; Si 0.17 1.90 2.16; Si 2.09 1.38 -1.57; Si -1.64 -0.67 2.39; H 2.68 -1.25 1.48; Br(Y) 1.71 -3.06 -0.63; H -1.33 0.08 -3.54; Si 1.27 -0.93 -3.52; H 0.12 -1.86 -3.70; H -0.83 -4.29 -0.84; H 3.15 -2.33 -2.76; C 2.91 -1.74 -3.64; H 4.45 -2.56 -1.18", "rates": {"25 °C": {"log10_prefactor_per_s": 13.5, "log10_rate_once_there_per_s": 8.1, "log10_rate_at_1_bar_per_s": 8.1, "its_range_over_the_methods": [4.5, 8.1], "free_energy_of_reaction_eV": -0.36}, "400 °C": {"log10_prefactor_per_s": 13.0, "log10_rate_once_there_per_s": 10.6, "log10_rate_at_1_bar_per_s": 7.3, "its_range_over_the_methods": [5.1, 7.4], "free_energy_of_reaction_eV": 0.25}, "900 °C": {"log10_prefactor_per_s": 12.8, "log10_rate_once_there_per_s": 11.5, "log10_rate_at_1_bar_per_s": 6.8, "its_range_over_the_methods": [5.5, 6.8], "free_energy_of_reaction_eV": 1.03}}}}, {"cell": 1, "atoms_M_and_X": [21, 68], "chosen_for": "a low top", "outcome": "The path has 2 saddles.", "over_the_free_gas_and_the_bare_film_eV": {"before the top": {"r²SCAN+rVV10": -0.49, "r²SCAN": -0.22, "rev-vdW-DF2": -0.5, "PBE0-D3(BJ)": -0.53}, "top": {"r²SCAN+rVV10": 0.51, "r²SCAN": 0.82, "rev-vdW-DF2": 0.48, "PBE0-D3(BJ)": 0.48}, "products": {"r²SCAN+rVV10": -0.78, "r²SCAN": -0.48, "rev-vdW-DF2": -0.65, "PBE0-D3(BJ)": -0.88}}, "barrier_eV": {"r²SCAN+rVV10": 1.0, "r²SCAN": 1.04, "rev-vdW-DF2": 0.98, "PBE0-D3(BJ)": 1.01}, "r²SCAN+rVV10": {"zero-point_energies_to_add_eV": {"before the top": 0.03, "top": -0.05, "products": 0.17}, "top's_imaginary_wavenumber_with_the_rest_of_the_film_held_per_cm": 1005, "each_step's_start,_saddle_and_end_over_the_path's_start,_at_the_search's_settings,_eV": [[0.0, 1.0, 0.47], [0.47, 0.8, -0.28]], "bare_film": {"M's_neighbours_Å": "H 1.49, N 1.75, N 1.84, C 1.89", "X's_neighbours_Å": "H 1.10, Si 1.89, Si 1.90, Si 1.96", "angles_at_X_from_M_degrees": [99, 112, 124], "distances_Å": {"M–X": 1.89}, "Bader_charges": {"M": 2.89, "X": -2.05}, "gap_at_Γ_eV": {"r²SCAN+rVV10": 3.94, "PBE0-D3(BJ)": 5.49}}, "before the top": {"distances_Å": {"M–X": 1.88, "M–Y": 4.25, "Y–H": 1.47, "X–H": 3.62}, "Bader_charges": {"M": 2.89, "X": -2.06, "Y": -0.24, "H": 0.19}, "Y's_neighbours_Å": "H 1.47", "gap_at_Γ_eV": {"r²SCAN+rVV10": 3.9, "PBE0-D3(BJ)": 5.5}}, "top": {"distances_Å": {"M–X": 2.02, "M–Y": 3.36, "Y–H": 1.76, "X–H": 1.49}, "Bader_charges": {"M": 2.86, "X": -1.93, "Y": -0.5, "H": 0.29}, "gap_at_Γ_eV": {"r²SCAN+rVV10": 4.09, "PBE0-D3(BJ)": 5.66}}, "products": {"distances_Å": {"M–X": 3.18, "M–Y": 2.31, "Y–H": 2.4, "X–H": 1.08}, "Bader_charges": {"M": 2.84, "X": -1.33, "Y": -0.7, "H": -0.02}, "Y's_neighbours_Å": "Si 2.31", "gap_at_Γ_eV": {"r²SCAN+rVV10": 4.0, "PBE0-D3(BJ)": 5.57}}, "atoms_about_M_at_the_top_Å": "Si(M) 0.00 0.00 0.00; H -0.05 -1.43 0.28; N -1.55 0.65 -0.41; N 0.93 0.53 1.45; C(X) 0.75 0.24 -1.86; H 1.37 1.01 -1.33; H(H) 0.26 -1.17 -1.83; Si -0.53 1.20 -3.08; Br(Y) -0.47 -2.77 -1.85; H -2.75 -2.25 -0.34; Si 2.39 -0.38 -2.68; C -1.79 -0.14 -3.33; H 1.67 2.73 -2.16; N 3.74 0.45 -1.98; H 1.93 -2.82 -2.75; C 2.81 -2.17 -2.76; H 0.50 -2.54 -4.24", "rates": {"25 °C": {"log10_prefactor_per_s": 13.7, "log10_rate_once_there_per_s": -3.3, "log10_rate_at_1_bar_per_s": -3.3, "its_range_over_the_methods": [-7.7, -2.9], "free_energy_of_reaction_eV": -0.16}, "400 °C": {"log10_prefactor_per_s": 13.0, "log10_rate_once_there_per_s": 5.5, "log10_rate_at_1_bar_per_s": 1.9, "its_range_over_the_methods": [-0.4, 2.2], "free_energy_of_reaction_eV": 0.43}, "900 °C": {"log10_prefactor_per_s": 12.8, "log10_rate_once_there_per_s": 8.5, "log10_rate_at_1_bar_per_s": 3.7, "its_range_over_the_methods": [2.3, 3.8], "free_energy_of_reaction_eV": 1.2}}}}, {"cell": 1, "atoms_M_and_X": [27, 74], "chosen_for": "a low top and low products", "outcome": "r²SCAN+rVV10's search for the path failed here. The search hadn't ended after 240 DFT calculations. A separate relaxation, from the potential's products, did converge, and only those products are given.", "over_the_free_gas_and_the_bare_film_eV": {"products": {"r²SCAN+rVV10": -2.04, "r²SCAN": -1.78, "rev-vdW-DF2": -1.9, "PBE0-D3(BJ)": -2.08}}, "r²SCAN+rVV10": {"zero-point_energies_to_add_eV": {"products": 0.15}, "bare_film": {"M's_neighbours_Å": "H 1.49, N 1.77, C 1.85, C 1.89", "X's_neighbours_Å": "H 1.10, Si 1.88, Si 1.89, Si 1.92", "angles_at_X_from_M_degrees": [90, 110, 146], "distances_Å": {"M–X": 1.89}, "Bader_charges": {"M": 2.83, "X": -2.11}, "gap_at_Γ_eV": {"r²SCAN+rVV10": 3.94, "PBE0-D3(BJ)": 5.49}}, "products": {"distances_Å": {"M–X": 3.43, "M–Y": 2.27, "Y–H": 5.17, "X–H": 1.1}, "Bader_charges": {"M": 2.79, "X": -1.43, "Y": -0.71, "H": 0.02}, "Y's_neighbours_Å": "Si 2.27", "gap_at_Γ_eV": {"r²SCAN+rVV10": 4.03, "PBE0-D3(BJ)": 5.59}}, "atoms_about_M_in_the_products_Å": "Si(M) 0.00 0.00 0.00; H -1.16 -0.03 0.91; N 0.09 1.52 -0.80; C 1.63 -0.46 0.77; Br(Y) -0.68 -1.81 -1.20; H -0.82 1.97 -0.91; H 1.89 -1.44 0.36; H 1.45 -0.65 1.84; H -0.83 0.77 2.45; H 2.06 -1.32 -2.07; H 0.94 -0.41 -3.10; C(X) -0.16 1.02 3.27; H(H) 0.57 0.20 3.39; H -2.53 -1.24 -2.85; Si 0.86 2.61 3.11; Si -1.20 1.31 4.77; C 2.26 2.07 4.36; C -2.81 2.04 4.06; H 1.46 0.07 6.07; N -0.10 2.16 5.90", "rates": {"25 °C": {"free_energy_of_reaction_eV": -1.44}, "400 °C": {"free_energy_of_reaction_eV": -0.87}, "900 °C": {"free_energy_of_reaction_eV": -0.12}}}}, {"cell": 1, "atoms_M_and_X": [28, 81], "chosen_for": "being typical", "outcome": "The path has 2 saddles.", "over_the_free_gas_and_the_bare_film_eV": {"before the top": {"r²SCAN+rVV10": -0.44, "r²SCAN": -0.18, "rev-vdW-DF2": -0.44, "PBE0-D3(BJ)": -0.48}, "top": {"r²SCAN+rVV10": 1.93, "r²SCAN": 2.26, "rev-vdW-DF2": 1.89, "PBE0-D3(BJ)": 1.82}, "products": {"r²SCAN+rVV10": 0.33, "r²SCAN": 0.68, "rev-vdW-DF2": 0.33, "PBE0-D3(BJ)": 0.16}}, "barrier_eV": {"r²SCAN+rVV10": 2.37, "r²SCAN": 2.44, "rev-vdW-DF2": 2.33, "PBE0-D3(BJ)": 2.29}, "r²SCAN+rVV10": {"zero-point_energies_to_add_eV": {"before the top": 0.03, "top": 0.11, "products": 0.17}, "top's_imaginary_wavenumber_with_the_rest_of_the_film_held_per_cm": 78, "each_step's_start,_saddle_and_end_over_the_path's_start,_at_the_search's_settings,_eV": [[0.0, 2.21, 1.28], [1.28, 2.39, 0.79]], "bare_film": {"M's_neighbours_Å": "N 1.79, C 1.85, C 1.85, C 1.87", "X's_neighbours_Å": "H 1.09, H 1.10, Si 1.87, Si 1.88", "angles_at_X_from_M_degrees": [105, 113, 117], "distances_Å": {"M–X": 1.87}, "Bader_charges": {"M": 2.86, "X": -1.46}, "gap_at_Γ_eV": {"r²SCAN+rVV10": 3.94, "PBE0-D3(BJ)": 5.49}}, "before the top": {"distances_Å": {"M–X": 1.87, "M–Y": 6.0, "Y–H": 1.43, "X–H": 6.01}, "Bader_charges": {"M": 2.86, "X": -1.46, "Y": -0.17, "H": 0.16}, "Y's_neighbours_Å": "H 1.43", "gap_at_Γ_eV": {"r²SCAN+rVV10": 3.9, "PBE0-D3(BJ)": 5.5}}, "top": {"distances_Å": {"M–X": 2.69, "M–Y": 3.14, "Y–H": 2.37, "X–H": 1.11}, "Bader_charges": {"M": 2.68, "X": -0.8, "Y": -0.64, "H": -0.07}, "other_bonds_changed": {"made": {"Si–Br(Y)": 1}}, "gap_at_Γ_eV": {"r²SCAN+rVV10": 2.4, "PBE0-D3(BJ)": 3.92}}, "products": {"distances_Å": {"M–X": 3.48, "M–Y": 2.24, "Y–H": 2.81, "X–H": 1.09}, "Bader_charges": {"M": 2.78, "X": -0.74, "Y": -0.68, "H": -0.03}, "Y's_neighbours_Å": "Si 2.24", "gap_at_Γ_eV": {"r²SCAN+rVV10": 4.13, "PBE0-D3(BJ)": 5.69}}, "atoms_about_M_at_the_top_Å": "Si(M) 0.00 0.00 0.00; N 0.32 1.57 0.59; C 0.52 -1.22 1.22; C -1.75 -0.24 -0.41; H(H) 0.95 -0.66 -1.65; H -0.03 -2.12 0.93; H 2.20 -1.43 -0.36; Si -0.29 -0.25 2.64; C(X) 0.44 -1.49 -2.20; Si -1.27 2.20 1.02; H 0.24 -2.32 -1.53; Si 1.71 1.61 1.71; Br(Y) 2.12 1.39 -1.85; Si -0.99 -0.93 -3.25; H 1.27 -1.75 -2.85; H 0.00 3.07 -2.09; Si 0.07 2.21 -3.29; H -0.92 -3.79 -1.02; C -2.47 -1.89 -2.77; H 3.76 1.91 0.48; H 1.00 1.49 -4.24; N 3.37 -1.84 -2.85; H 4.48 1.07 -1.45; N -0.65 -1.38 -4.85; H -0.31 -2.34 -4.86; H 3.54 1.02 -4.02", "rates": {"25 °C": {"log10_prefactor_per_s": 10.4, "log10_rate_once_there_per_s": -29.6, "log10_rate_at_1_bar_per_s": -29.8, "its_range_over_the_methods": [-34.9, -28.4], "free_energy_of_reaction_eV": 0.95}, "400 °C": {"log10_prefactor_per_s": 11.1, "log10_rate_once_there_per_s": -6.7, "log10_rate_at_1_bar_per_s": -10.0, "its_range_over_the_methods": [-12.5, -9.2], "free_energy_of_reaction_eV": 1.55}, "900 °C": {"log10_prefactor_per_s": 11.2, "log10_rate_once_there_per_s": 1.0, "log10_rate_at_1_bar_per_s": -3.4, "its_range_over_the_methods": [-4.8, -2.9], "free_energy_of_reaction_eV": 2.31}}}}, {"cell": 2, "atoms_M_and_X": [8, 81], "chosen_for": "being typical", "outcome": "By DFT, the molecule splits at another bond first, so only these products are given, as DFT relaxed them from the potential's.", "over_the_free_gas_and_the_bare_film_eV": {"products": {"r²SCAN+rVV10": 0.7, "r²SCAN": 1.04, "rev-vdW-DF2": 0.7, "PBE0-D3(BJ)": 0.55}}, "r²SCAN+rVV10": {"zero-point_energies_to_add_eV": {"products": 0.19}, "bare_film": {"M's_neighbours_Å": "N 1.72, N 1.78, N 1.79, C 1.89", "X's_neighbours_Å": "H 1.10, H 1.10, Si 1.89, Si 1.91", "angles_at_X_from_M_degrees": [107, 110, 115], "distances_Å": {"M–X": 1.89}, "Bader_charges": {"M": 3.0, "X": -1.45}, "gap_at_Γ_eV": {"r²SCAN+rVV10": 3.89, "PBE0-D3(BJ)": 5.46}}, "products": {"distances_Å": {"M–X": 3.31, "M–Y": 2.34, "Y–H": 2.63, "X–H": 1.08}, "Bader_charges": {"M": 2.95, "X": -0.68, "Y": -0.66, "H": 0.0}, "Y's_neighbours_Å": "Si 2.34", "gap_at_Γ_eV": {"r²SCAN+rVV10": 3.58, "PBE0-D3(BJ)": 5.13}}, "atoms_about_M_in_the_products_Å": "Si(M) 0.00 0.00 0.00; N -1.49 0.50 0.58; N 0.10 0.00 -1.72; N 0.49 -1.53 0.78; Br(Y) 0.95 2.14 0.10; H(H) 1.65 0.38 1.92; Si -1.27 -0.77 -2.49; Si -2.94 0.11 -0.26; Si 1.69 -0.36 -2.40; Si 2.02 -2.19 0.09; C(X) 2.70 0.59 1.81; Si 3.57 0.39 0.13; H -0.31 2.90 -2.26; H -1.78 3.14 0.82; H 2.85 1.62 2.17; H 3.21 -0.09 2.48; H 1.33 1.36 3.99; H 1.55 4.14 1.95; C 5.15 -0.26 0.79; H 4.25 -0.14 3.86", "rates": {"25 °C": {"free_energy_of_reaction_eV": 1.34}, "400 °C": {"free_energy_of_reaction_eV": 1.94}, "900 °C": {"free_energy_of_reaction_eV": 2.72}}}}, {"cell": 2, "atoms_M_and_X": [29, 63], "chosen_for": "being typical", "outcome": "By DFT, the molecule splits at another bond first, so only these products are given, as DFT relaxed them from the potential's.", "over_the_free_gas_and_the_bare_film_eV": {"products": {"r²SCAN+rVV10": 0.39, "r²SCAN": 0.69, "rev-vdW-DF2": 0.38, "PBE0-D3(BJ)": 0.27}}, "r²SCAN+rVV10": {"zero-point_energies_to_add_eV": {"products": 0.14}, "bare_film": {"M's_neighbours_Å": "N 1.75, C 1.87, C 1.88, C 1.91", "X's_neighbours_Å": "Si 1.87, Si 1.88, Si 1.91, Si 1.91", "angles_at_X_from_M_degrees": [99, 102, 108], "distances_Å": {"M–X": 1.91}, "Bader_charges": {"M": 2.85, "X": -2.76}, "gap_at_Γ_eV": {"r²SCAN+rVV10": 3.89, "PBE0-D3(BJ)": 5.46}}, "products": {"distances_Å": {"M–X": 3.32, "M–Y": 2.33, "Y–H": 2.81, "X–H": 1.09}, "Bader_charges": {"M": 2.75, "X": -2.09, "Y": -0.68, "H": 0.0}, "Y's_neighbours_Å": "Si 2.33", "gap_at_Γ_eV": {"r²SCAN+rVV10": 3.65, "PBE0-D3(BJ)": 5.23}}, "atoms_about_M_in_the_products_Å": "Si(M) 0.00 0.00 0.00; N 0.37 -1.49 -0.92; C 1.34 1.21 -0.44; C -1.68 0.79 -0.17; H(H) 1.96 -0.86 0.72; Br(Y) 0.01 0.41 2.30; H -1.58 1.78 0.30; H -2.42 0.25 0.43; H 2.29 0.70 -0.63; H 1.50 1.94 0.36; H -2.03 0.92 -1.19; Si 0.42 -1.09 -2.66; Si 0.84 2.02 -2.00; C(X) 2.76 -1.56 1.01; H 3.14 -0.92 -1.61; N 0.30 -2.50 2.78; Si 1.83 -2.88 2.00; H 3.64 1.03 1.26; Si 3.39 -2.04 -0.68; Si 3.89 -0.32 1.84; H 5.33 -0.57 1.54", "rates": {"25 °C": {"free_energy_of_reaction_eV": 0.98}, "400 °C": {"free_energy_of_reaction_eV": 1.57}, "900 °C": {"free_energy_of_reaction_eV": 2.33}}}}], "run_times": ["r²SCAN+rVV10 relaxation of the film alone, in VASP, 3 runs (140 atoms): 214 to 271 s each on 16 vCPUs (AMD EPYC, Intel Xeon).", "a search for the reaction's paths with the learned potential PET-MAD and D3(BJ), 3 runs (142 atoms): 12,678 to 16,684 s each on 8 vCPUs (AMD EPYC).", "r²SCAN+rVV10 search for the saddle and its two sides, in VASP, with the learned potential PET-MAD choosing the steps, 7 runs (142 atoms): 2,742 to 19,340 s each on 16 vCPUs (AMD EPYC, Intel Xeon).", "r²SCAN+rVV10 relaxation of the products, in VASP, with the learned potential PET-MAD choosing the steps, 7 runs (142 atoms): 146 to 375 s each on 16 vCPUs (AMD EPYC, Intel Xeon).", "single points in r²SCAN+rVV10, then rev-vdW-DF2, then r²SCAN, then PBE0-D3(BJ), in VASP, 18 runs (2 to 142 atoms): 338 to 1,546 s each on 16 vCPUs (AMD EPYC, Intel Xeon).", "r²SCAN+rVV10 vibrations of the reacting atoms, by finite differences, in VASP, 22 runs (140 to 142 atoms): 590 to 2,643 s each on 16 vCPUs (AMD EPYC, Intel Xeon).", "r²SCAN+rVV10 single points with no spin, opposed spins and as a triplet, in VASP, 11 runs (142 atoms): 394 to 1,127 s each on 16 vCPUs (AMD EPYC, Intel Xeon).", "r²SCAN+rVV10 relaxation of the film once the gas is taken out, in VASP, with the learned potential PET-MAD choosing the steps, 7 runs (140 atoms): 181 to 417 s each on 16 vCPUs (AMD EPYC, Intel Xeon).", "r²SCAN+rVV10 relaxation and vibrations of the free gas, in VASP (2 atoms): 370 s on 16 vCPUs (AMD EPYC)."]}